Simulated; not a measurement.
{"formula": "Cs2HfTe3", "space_group": "Cmcm", "property": "band gap", "method": {"name": "HSE06, without phonons or spin–orbit coupling, but for the values that name the coupling", "program": "dft", "known_error": "In our tests on 150 semiconductors to which it gave 1 to 4 eV, HSE06 missed the measured gap by 0.3 eV on average, and was up to about 1 eV too narrow in ionic ones."}, "notes": ["The change that spin–orbit coupling makes to the gap is from HSE06 made self-consistent with it.", "In our tests on 16 gaps under 4 eV, HSE06 with the coupling was 0.2 eV narrower than measured on average, and it can be 1 eV narrower in an ionic crystal.", "Coordinates of k are in the reciprocal axes of the conventional cell."], "values": {"band_gap_eV": 1.59, "gap_type": "direct", "valence_top_at": "zone-boundary point k = (1, 0, 0)", "conduction_bottom_at": "zone-boundary point k = (1, 0, 0)", "least_direct_gap_eV": 1.59, "band_gap_with_spin_orbit_eV": 1.51, "least_direct_gap_with_spin_orbit_eV": 1.51}, "structure": {"cell": {"a": 13.547, "b": 10.18, "c": 7.619}, "sites": [["Cs", "8g", 0.1505, 0.1697, 0.25], ["Hf", "4c", 0, 0.5806, 0.25], ["Te", "4c", 0, 0.8441, 0.25], ["Te", "8e", 0.3563, 0, 0]], "relaxed_in": "r²SCAN+rVV10", "starting_structure": "a calculated one, made by putting other elements into a structure from the Materials Project or the Crystallography Open Database and relaxing it with the learned potential PET-OMat"}, "ground_state": {"method": "r²SCAN+rVV10", "program": "dft", "energy_above_hull_meV_per_atom": 0, "band_gap_eV": 1.2, "band_gap_with_spin_orbit_eV": 1.14, "magnetic_order": "none"}, "run_times": {"this_property": ["HSE06 single point with band energies (12 atoms, 36 k-points, bands at 1 k-point): 22 s on 32 vCPUs (AMD EPYC).", "HSE06 single point (12 atoms, 8 k-points): 12 s on 16 vCPUs (AMD EPYC).", "HSE06+SOC single point (12 atoms, 8 k-points): 48 s on 16 vCPUs (Intel Xeon 6975P-C).", "Together these used 28 vCPU-minutes."]}}